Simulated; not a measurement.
{"formula": "Li(H2SeO3)(HSeO3)", "space_group": "Pc", "property": "Seebeck coefficient against doping and temperature", "of": {"carriers": "holes"}, "method": {"name": "Boltzmann equation at a constant relaxation time, on r²SCAN's bands with spin–orbit coupling", "program": "The DFT code and BoltzTraP2 26.3.1", "known_error": "In our only tests with gaps over 1 eV in r²SCAN, on three oxides and TiCoSb, whose gaps reach 2.2 eV, it fell short of all 14 measured coefficients, typically by a third."}, "notes": ["BoltzTraP2 interpolated the bands from 123 k-points that symmetry leaves distinct, and misses further points near the edges by about 1 meV.", "Each mass is that of one parabolic band with as many holes and the same conductivity or Seebeck coefficient.", "The values without an axis are for grains of all orientations side by side. In so low a symmetry the axes are the conductivity's principal ones, which are found anew at each doping and temperature.", "While one sign of carrier conducts, the coefficient depends on how the relaxation time changes with energy, and not on its length. The second set of values has scattering in proportion to the density of states, which in doped crystals missed measurements by more, nearly always falling short, and sometimes had the wrong sign.", "The highest power factor is sought among the dopings of 10¹⁷ to 10²¹ per cm³ that give the coefficient the carriers' own sign, and leave the Fermi level within 0.5 eV of the gap.", "Doping only moves the Fermi level in the static crystal's bands, which is crude at 10²¹ per cm³. Phonon drag and polarons are left out, and whether the crystal can be so doped or so heated isn't calculated.", "The remaining notes are on the crystal's structure and ground state.", "The gap in r²SCAN is typically 20 to 30% too narrow, by our tests."], "values": {"net_doping_per_cm3": [1e+18, 1e+19, 1e+20, 1e+21], "seebeck_coefficient_microvolt_per_K": {"300 K": [640, 442, 251, 100], "600 K": [735, 537, 340, 153], "900 K": [776, 578, 379, 184]}, "seebeck_coefficient_with_scattering_by_density_of_states_microvolt_per_K": {"300 K": [566, 368, 178, 31], "600 K": [663, 465, 269, 87], "900 K": [718, 520, 322, 131]}, "seebeck_coefficient_by_axis_microvolt_per_K": {"best conducting": {"300 K": [647, 450, 259, 105], "600 K": [742, 543, 346, 158], "900 K": [780, 581, 383, 186]}, "second": {"300 K": [638, 441, 250, 96], "600 K": [732, 534, 337, 150], "900 K": [775, 577, 379, 184]}, "third": {"300 K": [625, 428, 236, 92], "600 K": [723, 525, 328, 144], "900 K": [766, 568, 370, 175]}}, "conductivity_over_relaxation_time_1e18_per_ohm_m_s": {"300 K": [0.0088, 0.088, 0.85, 6.8], "600 K": [0.006, 0.06, 0.59, 4.9], "900 K": [0.0042, 0.042, 0.41, 3.6]}, "conductivity_over_relaxation_time_by_axis_1e18_per_ohm_m_s": {"best conducting": {"300 K": [0.014, 0.14, 1.3, 11], "600 K": [0.0099, 0.099, 0.97, 8.4], "900 K": [0.007, 0.07, 0.69, 6.1]}, "second": {"300 K": [0.0066, 0.065, 0.63, 5.0], "600 K": [0.0044, 0.044, 0.43, 3.5], "900 K": [0.003, 0.03, 0.3, 2.6]}, "third": {"300 K": [0.0062, 0.062, 0.59, 4.0], "600 K": [0.0038, 0.038, 0.37, 2.9], "900 K": [0.0025, 0.025, 0.24, 2.1]}}, "fermi_level_below_the_valence_band_top_eV": {"300 K": [-0.13, -0.07, 0.0, 0.09], "600 K": [-0.32, -0.21, -0.08, 0.05], "900 K": [-0.55, -0.37, -0.19, 0.0]}, "conductivity_mass_in_electron_masses": {"300 K": [3.2, 3.2, 3.3, 4.1], "600 K": [4.7, 4.7, 4.8, 5.7], "900 K": [6.8, 6.8, 6.9, 7.8]}, "seebeck_mass_in_electron_masses": {"300 K": [3.1, 3.1, 3.2, 3.6], "600 K": [3.3, 3.3, 3.3, 3.1], "900 K": [3.0, 3.0, 3.0, 2.8]}, "highest_power_factor_over_relaxation_time_1e10_W_per_m_K2_s": {"300 K": 7.4, "600 K": 12, "900 K": 12}, "doping_at_that_power_factor_per_cm3": {"300 K": 6e+20, "600 K": 7e+20, "900 K": 9e+20}, "seebeck_coefficient_at_that_power_factor_microvolt_per_K": {"300 K": 132, "600 K": 180, "900 K": 193}, "gap_of_these_bands_eV": 4.79}, "structure": {"cell": {"a": 5.46, "b": 7.935, "c": 7.137, "beta": 122.91}, "sites": [["Li", "2a", 0, 0.2395, 0], ["H", "2a", 0.0072, 0.392, 0.6063], ["H", "2a", 0.4996, 0.2269, 0.5605], ["H", "2a", 0.9039, 0.1485, 0.3317], ["Se", "2a", 0.33, 0.1008, 0.7752], ["Se", "2a", 0.6149, 0.3935, 0.2282], ["O", "2a", 0.0764, 0.0247, 0.5226], ["O", "2a", 0.171, 0.2724, 0.8038], ["O", "2a", 0.4164, 0.2904, 0.3009], ["O", "2a", 0.5792, 0.2045, 0.7204], ["O", "2a", 0.8094, 0.2291, 0.1973], ["O", "2a", 0.9015, 0.4801, 0.4811]], "relaxed_in": "r²SCAN", "starting_structure": "a measured one, of the deuterated compound, from the Crystallography Open Database"}, "ground_state": {"method": "r²SCAN", "program": "dft", "energy_above_hull_meV_per_atom": 0, "magnetic_order": "none"}, "notes_on_the_results": {"notes": ["The bands have a gap of 4.79 eV, against a gap of 4.80 eV without spin–orbit coupling.", "Within 0.3 eV of their top, the valence bands have maxima at the zone-boundary point k = (0.5, 0, 0) (one valley), at Γ (one valley, 0.09 eV lower) and at a point near k = (0.24, 0, 0.01) (2 valleys, in one spin–orbit branch, 0.20 eV lower). Here k is in the reciprocal axes of the conventional cell. Valleys with a barrier of under 15 meV between them count as one. Where the coupling parts the spins, a valley that is named for a point may lie beside it."]}, "run_times": {"this_property": ["r²SCAN+SOC single point with band energies, 2 runs (24 atoms, 40 k-points): 39 s (bands at 50 k-points) and 60 s (bands at 105 k-points) on 16 vCPUs (AMD EPYC).", "BoltzTraP2, band interpolation and Boltzmann transport (24 atoms, 28 bands, 123 irreducible k-points): 7 s on 4 vCPUs (AMD EPYC).", "BoltzTraP2, band interpolation and search for valleys (24 atoms, 28 bands, 123 irreducible k-points): 2 s on 4 vCPUs (AMD EPYC).", "Together these used 27 vCPU-minutes."]}}